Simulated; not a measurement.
{"formula": "KAlO2", "space_group": "Fd-3m", "property": "spin–orbit splittings at the band edges", "method": {"name": "r²SCAN with spin–orbit coupling", "program": "dft", "known_error": "In our tests on 11 semiconductors with no atom heavier than tellurium, r²SCAN's split-off energies were typically 5% under the measured ones (in Carrier and Wei, arXiv:cond-mat/0403409), while its gaps are usually too narrow, and its spin splittings have had only one test against measurement (Sakano et al., arXiv:1205.3005)."}, "notes": ["The bands, and so the gap, were made self-consistent with spin–orbit coupling, with no atom moved.", "The crystal has an inversion, which with time reversal keeps every level twofold, so no band's spins are split.", "The remaining notes are on the crystal's structure and ground state.", "A real form can lie above another if it is made at high pressure or temperature. DFT can also misrank two forms, as r²SCAN puts rutile above anatase, and hcp Co above bcc.", "The gap in r²SCAN is typically 20 to 30% too narrow, by our tests."], "caution": "The crystal's structure or ground state is in some doubt; see the notes after the results.", "values": {"r²SCAN_gap_without_the_coupling_eV": 3.72, "r²SCAN_gap_with_the_coupling_eV": 3.72, "valence_top_at": "L", "conduction_bottom_at": "Γ", "valence_spin_splitting_meV": 0, "valence_spin_splitting_coefficient_α_eV_Å": 0, "conduction_spin_splitting_meV": 0, "conduction_spin_splitting_coefficient_α_eV_Å": 0}, "structure": {"origin_choice": 2, "cell": {"a": 7.981}, "sites": [["K", "8a", 0.125, 0.125, 0.125], ["Al", "8b", 0.375, 0.375, 0.375], ["O", "16d", 0.5, 0.5, 0.5]], "relaxed_in": "r²SCAN", "starting_structure": "a calculated one from the Materials Project"}, "ground_state": {"method": "r²SCAN", "program": "dft", "energy_above_hull_meV_per_atom": 80, "magnetic_order": "none"}, "notes_on_the_results": {"notes": ["Without the coupling, neither edge is a threefold level that lies clear of the other bands, so no split-off energy is given.", "The remaining notes are on the crystal's structure and ground state.", "The crystal lies 80 meV per atom above another structure of this formula, a measured one (COD 2105200) in space group Pbca."]}, "run_times": {"this_property": ["r²SCAN+SOC single point with band energies (8 atoms, 4×4×4 k-mesh, with a search for the band edges over many further k-points): 4 s on 16 vCPUs (AMD EPYC)."]}}